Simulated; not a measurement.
{"formula": "Cu2ZnB2O6", "space_group": "P2_1/c", "property": "altermagnetism and spin splitting", "method": {"name": "r²SCAN+U (U = 3 eV on Cu)", "program": "dft", "known_error": "Its classing of a given order agreed with a second analysis for all 137 antiferromagnets in our tests, so it is as sure as the calculated order and structure."}, "notes": ["In the calculated order, spins are opposed in all of the Cu2–Cu2 pairs at 3.00 Å and in none of the Cu1–Cu2 pairs at 3.22 Å. An element's sites are numbered as they come in the structure. The real crystal's pattern can be another.", "The remaining notes are on the crystal's structure and ground state.", "In our tests on ten oxides and oxychlorides of divalent Cu, the gap in r²SCAN with a U missed measured ones by 0.4 eV on average, and was from 1.0 too narrow to 0.4 too wide.", "r²SCAN+U can choose the wrong magnetic order, or give one to a crystal that really has none."], "values": {"is_altermagnet": false, "largest_spin_moment_within_a_sphere_μB": 0.71, "best_other_order_less_best_altermagnet_meV_per_magnetic_atom": -3.3}, "structure": {"cell": {"a": 3.252, "b": 14.861, "c": 9.166, "beta": 94.71}, "sites": [["Cu", "4e", 0.1663, 0.2406, 0.1216], ["Cu", "4e", 0.1948, 0.0432, 0.6368], ["Zn", "4e", 0.2857, 0.6381, 0.6323], ["B", "4e", 0.3161, 0.6522, 0.0952], ["B", "4e", 0.346, 0.0799, 0.1656], ["O", "4e", 0.1591, 0.1164, 0.0414], ["O", "4e", 0.1788, 0.5733, 0.0361], ["O", "4e", 0.1872, 0.1558, 0.738], ["O", "4e", 0.2761, 0.7333, 0.0281], ["O", "4e", 0.3973, 0.506, 0.7053], ["O", "4e", 0.4842, 0.1519, 0.2627]], "relaxed_in": "r²SCAN+U (U = 3 eV on Cu)", "starting_structure": "a calculated one from the Materials Cloud three-dimensional crystals database, as copied in the data set Massive Atomic Diversity"}, "ground_state": {"method": "r²SCAN+U", "program": "dft", "energy_above_hull_meV_per_atom": 42, "magnetic_order": "antiferromagnetic"}, "notes_on_the_results": {"notes": ["It isn't an altermagnet, since an inversion takes one spin's atoms to the other's, which makes the two spins' bands the same at every k-point. Of the orders that were searched, the best altermagnet lies 3.3 meV per Cu higher. That compares the best order of each sort on the structure and k-points of the search's rougher runs, and so leaves out what each gains by relaxing."]}}